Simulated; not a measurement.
{"formula": "Mn4Co8Ge3Si", "space_group": "R-3m", "property": "electric field gradients and quadrupole couplings", "method": {"name": "r²SCAN", "program": "dft", "known_error": "In our tests on 74 crystals, none a known magnet or with a U, 83 quadrupole couplings lay typically 10% from the measured ones, but small ones can be far off, and in four salts with nearly degenerate d orbitals Fe's Mössbauer splittings were mostly 1.6 to 3 times too large."}, "notes": ["The gradients are for atoms at rest. Vzz is the tensor's principal value of largest size. A coupling is the size of eQVzz/h, for the isotope's tabulated quadrupole moment Q (Stone, IAEA, INDC(NDS)-0833, 2021). A site's number counts its element's sites in the structure's order.", "The gradients are those of the magnetic state, whose order, uneven filling of the orbitals or slight distortion can give a site a gradient or an asymmetry that the structure's symmetry forbids. Where it makes a site's atoms differ, the largest is given. An NQR line leaves out the hyperfine field of that order, which would split it.", "The remaining notes are on the crystal's structure and ground state.", "r²SCAN puts the magnetic metals Cr, Fe and Co too low in energy beside many of their compounds, so one that has been made can seem unstable, most of all where that element is among its competing phases.", "r²SCAN can give a metal moments that are too large, or that the real one lacks, and can choose the wrong order."], "caution": "Some of these results are doubtful; see the notes after them.", "structure": {"cell": {"a": 4.001, "c": 39.226}, "sites": [["Mn", "6c", 0, 0, 0.1257], ["Mn", "6c", 0, 0, 0.3754], ["Co", "6c", 0, 0, 0.063], ["Co", "6c", 0, 0, 0.1867], ["Co", "6c", 0, 0, 0.3124], ["Co", "6c", 0, 0, 0.4388], ["Ge", "3a", 0, 0, 0], ["Ge", "6c", 0, 0, 0.2496], ["Si", "3b", 0, 0, 0.5]], "relaxed_in": "r²SCAN", "starting_structure": "a guess, made by putting other elements into another crystal's structure, and relaxing or resizing it with learned potentials"}, "values": {"sites": {"Mn1": {"Vzz_1e21_V_per_m2": -0.12, "asymmetry": 0.0, "isotope": "55Mn", "quadrupole_coupling_size_MHz": 0.931, "highest_NQR_line_MHz": 0.279}, "Mn2": {"Vzz_1e21_V_per_m2": 0.19, "asymmetry": 0.0, "isotope": "55Mn", "quadrupole_coupling_size_MHz": 1.51, "highest_NQR_line_MHz": 0.454}, "Co1": {"Vzz_1e21_V_per_m2": 0.19, "asymmetry": 0.0, "Vzz_axis": "along c (along its bonds to Ge and Mn)", "isotope": "59Co", "quadrupole_coupling_size_MHz": 1.95, "highest_NQR_line_MHz": 0.418}, "Co2": {"Vzz_1e21_V_per_m2": 0.14, "asymmetry": 0.0, "Vzz_axis": "along c (along its bonds to Ge and Mn)", "isotope": "59Co", "quadrupole_coupling_size_MHz": 1.37, "highest_NQR_line_MHz": 0.294}, "Co3": {"Vzz_1e21_V_per_m2": 0.02}, "Co4": {"Vzz_1e21_V_per_m2": -0.25, "asymmetry": 0.0, "Vzz_axis": "along c (along its bonds to Mn and Si)", "isotope": "59Co", "quadrupole_coupling_size_MHz": 2.55, "highest_NQR_line_MHz": 0.546}, "Ge1": {"Vzz_1e21_V_per_m2": 0.56, "asymmetry": 0.0, "isotope": "73Ge", "quadrupole_coupling_size_MHz": 2.66, "highest_NQR_line_MHz": 0.443}, "Ge2": {"Vzz_1e21_V_per_m2": 0.24, "asymmetry": 0.0, "isotope": "73Ge", "quadrupole_coupling_size_MHz": 1.14, "highest_NQR_line_MHz": 0.19}, "Si": {"Vzz_1e21_V_per_m2": -0.44, "asymmetry": 0.0}}}, "ground_state": {"method": "r²SCAN", "program": "dft", "energy_above_hull_meV_per_atom": 1, "magnetic_order": "ferromagnetic"}, "notes_on_the_results": {"notes": ["At Co3, a coarser mesh of k-points changes the gradient by 43%.", "By Löwdin's projections, Co1's d orbitals hold 7.99 electrons, and dxy + dx²−y² − (dxz + dyz)/2 − dz² is 0.00, with z along the axis of Vzz; Co2's d orbitals hold 7.97 electrons, and dxy + dx²−y² − (dxz + dyz)/2 − dz² is −0.01, with z along the axis of Vzz; Co4's d orbitals hold 7.98 electrons, and dxy + dx²−y² − (dxz + dyz)/2 − dz² is 0.00, with z along the axis of Vzz. These counts move charge from anions to cations, so they compare only between sites with like neighbours, and to about 0.03 electron. A positive imbalance makes Vzz more positive, but uneven p orbitals, which aren't counted, often outweigh it.", "At Mn1, Mn2, Ge1, Ge2 and Si, a coarser mesh of k-points may change the gradient by up to a quarter, or by 0.04 × 10²¹ V/m² where it is small.", "At Co3 the asymmetry comes out as 0.00, with Vzz along c (along its bonds to Ge and Mn), and 59Co's coupling and highest NQR line as 0.203 and 0.043 MHz. Only Vzz is given as a value, and it shows only that the gradient is near zero, since in a metal so small a one may be mostly the k-mesh's noise."]}, "run_times": {"this_property": ["r²SCAN single point with electric field gradients, 2 runs (16 atoms, spin-polarised): 27 s (432 k-points) and 71 s (1,024 k-points) on 16 vCPUs (AMD EPYC).", "r²SCAN single point (16 atoms, 1,352 k-points, spin-polarised): 98 s on 16 vCPUs (AMD EPYC).", "Together these used 52 vCPU-minutes."]}}